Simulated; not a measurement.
{"formula": "VRh5Ir6", "space_group": "Immm", "property": "Mössbauer parameters", "of": {"nucleus": "193Ir"}, "method": {"name": "r²SCAN", "program": "dft", "known_error": "These runs use's own PAW data, which differ from the ground state's."}, "notes": ["Spin–orbit coupling is left out, which can move the gradients at and beside Ir. In our tests it moved some heavy elements' by next to nothing, and Bi's in Bi₂Se₃ by over half.", "Where the asymmetry is near 1, the signs and Vzz's axis say little."], "caution": "Some of these results are doubtful; see the notes after them.", "structure": {"cell": {"a": 3.815, "b": 7.634, "c": 11.429}, "sites": [["V", "2a", 0, 0, 0], ["Rh", "2d", 0.5, 0, 0.5], ["Rh", "4i", 0, 0, 0.336], ["Rh", "4j", 0.5, 0, 0.1624], ["Ir", "4h", 0, 0.2554, 0.5], ["Ir", "8l", 0, 0.2471, 0.1655]], "relaxed_in": "r²SCAN", "starting_structure": "a calculated one from the Alexandria database"}, "values": {"sites": {"Ir1": {"isomer_shift_mm_per_s": 0.77, "quadrupole_splitting_mm_per_s": -0.6, "Vzz_1e21_V_per_m2": -3.48, "asymmetry": 0.9, "Vzz_axis": "along c"}, "Ir2": {"isomer_shift_mm_per_s": 0.57, "quadrupole_splitting_mm_per_s": -0.44, "Vzz_1e21_V_per_m2": -2.72, "asymmetry": 0.56, "Vzz_axis": "along a"}}, "mean_isomer_shift_mm_per_s": 0.64}, "ground_state": {"method": "r²SCAN", "program": "dft", "energy_above_hull_meV_per_atom": 32, "magnetic_order": "none"}, "notes_on_the_results": {"notes": ["The parameters are for atoms at rest. Velocities are for the γ ray of 73 keV. The splitting has the sign of eQVzz, for the ground level's tabulated quadrupole moment Q of +751 mb (Stone, IAEA, INDC(NDS)-0833, 2021). A site's number counts its element's sites in the structure's order.", "At Ir1, a coarser mesh of k-points changes the quadrupole splitting by 0.04 mm/s.", "By Löwdin's projections in the DFT code, Ir1's d orbitals hold 7.84 electrons, and dxy + dx²−y² − (dxz + dyz)/2 − dz² is +0.03, with z along the axis of Vzz; Ir2's d orbitals hold 7.87 electrons, and dxy + dx²−y² − (dxz + dyz)/2 − dz² is +0.02, with z along the axis of Vzz. These counts move charge from anions to cations, so they compare only between sites with like neighbours, and to about 0.03 electron. A positive imbalance makes Vzz more positive, but uneven p orbitals, which aren't counted, often outweigh it.", "The isomer shift is against Ir metal, from the density at the nucleus by a straight line that is fitted to the measured shifts of 7 sites. So few sites make the known error itself unsure, and five of them are complex ions, which we calculated in salts of our own choice."]}, "run_times": {"this_property": ["r²SCAN single point with electric field gradients (12 atoms, 1,152 k-points): 1.8 min on 4 vCPUs (Intel Xeon).", "r²SCAN single point with electric field gradients on a coarser k-mesh as a check (12 atoms, 540 k-points): 19 s on 4 vCPUs (Intel Xeon).", "r²SCAN single point (12 atoms, 540 k-points): 35 s on 4 vCPUs (AMD EPYC).", "Together these used 11 vCPU-minutes."]}}